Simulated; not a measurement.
{"formula": "PrOCl", "space_group": "P4/nmm", "property": "Seebeck coefficient against doping and temperature", "of": {"carriers": "electrons"}, "method": {"name": "Boltzmann equation at a constant relaxation time, on r²SCAN's bands with spin–orbit coupling", "program": "VASP 6.6.1 and BoltzTraP2 26.3.1", "known_error": "In our only tests with gaps over 1 eV in r²SCAN, on three oxides and TiCoSb, whose gaps reach 2.2 eV, it fell short of all 14 measured coefficients, typically by a third."}, "notes": ["The bands are VASP's, with its own PAW files, since our DFT code can't give spin–orbit coupling with the PAW files that we made to hold 4f in the core. So their gap without the coupling can differ from the ground state's.", "BoltzTraP2 interpolated the bands from 212 k-points that symmetry leaves distinct, and misses further points near the edges by about 1 meV.", "Each mass is that of one parabolic band with as many electrons and the same conductivity or Seebeck coefficient.", "The values without an axis are for grains of all orientations side by side.", "While one sign of carrier conducts, the coefficient depends on how the relaxation time changes with energy, and not on its length. The second set of values has scattering in proportion to the density of states, which in doped crystals missed measurements by more, nearly always falling short, and sometimes had the wrong sign.", "Doping only moves the Fermi level in the static crystal's bands, which is crude at 10²¹ per cm³. Phonon drag and polarons are left out, and whether the crystal can be so doped or so heated isn't calculated.", "The remaining notes are on the crystal's structure and ground state.", "Pr is calculated as trivalent, with its 4f electrons held in the core, so their moment and levels are left out. Its PAW file is pslibrary's, regenerated with an added f projector that was set by agreement with VASP.", "Pr's filled 4f level can really lie above the anions' bands, and narrow the gap greatly.", "The gap in r²SCAN is usually too narrow, unless a real 4f level lies inside it."], "caution": "Some of these results are doubtful; see the notes after them.", "structure": {"origin_choice": 2, "cell": {"a": 4.092, "c": 6.847}, "sites": [["Pr", "2c", 0.25, 0.25, 0.175], ["O", "2a", 0.75, 0.25, 0], ["Cl", "2c", 0.25, 0.25, 0.6284]], "relaxed_in": "r²SCAN", "starting_structure": "a measured one from the Crystallography Open Database"}, "values": {"net_doping_per_cm3": [1e+18, 1e+19, 1e+20, 1e+21], "seebeck_coefficient_microvolt_per_K": {"300 K": [-411, -219, -71, null], "600 K": [-501, -305, -130, null], "900 K": [-560, -364, -182, -103]}, "seebeck_coefficient_with_scattering_by_density_of_states_microvolt_per_K": {"300 K": [-362, -177, -46, null], "600 K": [-453, -258, -92, null], "900 K": [-505, -309, -129, 11]}, "seebeck_coefficient_by_axis_microvolt_per_K": {"a": {"300 K": [-411, -219, -71, null], "600 K": [-501, -305, -130, null], "900 K": [-560, -364, -182, -102]}, "c": {"300 K": [-410, -219, -70, null], "600 K": [-500, -304, -130, null], "900 K": [-559, -363, -181, -107]}}, "conductivity_over_relaxation_time_1e18_per_ohm_m_s": {"300 K": [0.054, 0.54, 5.2, null], "600 K": [0.053, 0.53, 5.2, null], "900 K": [0.051, 0.51, 4.9, 33]}, "conductivity_over_relaxation_time_by_axis_1e18_per_ohm_m_s": {"a": {"300 K": [0.061, 0.61, 6.0, null], "600 K": [0.06, 0.6, 5.9, null], "900 K": [0.058, 0.58, 5.6, 38]}, "c": {"300 K": [0.039, 0.39, 3.8, null], "600 K": [0.038, 0.38, 3.7, null], "900 K": [0.037, 0.37, 3.5, 23]}}, "fermi_level_above_the_conduction_band_bottom_eV": {"300 K": [-0.06, 0.01, 0.14, null], "600 K": [-0.17, -0.05, 0.13, null], "900 K": [-0.31, -0.12, 0.1, 0.44]}, "conductivity_mass_in_electron_masses": {"300 K": [0.52, 0.52, 0.54, null], "600 K": [0.53, 0.53, 0.55, null], "900 K": [0.55, 0.56, 0.57, 0.85]}, "seebeck_mass_in_electron_masses": {"300 K": [0.52, 0.53, 0.53, null], "600 K": [0.53, 0.53, 0.54, null], "900 K": [0.56, 0.56, 0.59, 1.2]}, "highest_power_factor_over_relaxation_time_1e10_W_per_m_K2_s": {"300 K": 3.1, "600 K": 17, "900 K": 35}, "doping_at_that_power_factor_per_cm3": {"300 K": 3e+19, "600 K": 9e+20, "900 K": 1e+21}, "seebeck_coefficient_at_that_power_factor_microvolt_per_K": {"300 K": -130, "600 K": -68, "900 K": -103}, "with_a_coefficient_of_at_least_100_microvolt_per_K": {"highest_power_factor_over_relaxation_time_1e10_W_per_m_K2_s": {"600 K": 8.7}, "doping_at_that_power_factor_per_cm3": {"600 K": 1e+20}, "seebeck_coefficient_at_that_power_factor_microvolt_per_K": {"600 K": -125}}, "gap_of_these_bands_eV": 5.05}, "ground_state": {"method": "r²SCAN", "program": "our DFT code", "energy_above_hull_meV_per_atom": 0, "magnetic_order_without_4f_moments": "none"}, "notes_on_the_results": {"notes": ["The bands have a gap of 5.05 eV, against a gap of 5.09 eV without spin–orbit coupling. The 4f electrons of Pr are held in the core. That leaves out their moments, which would scatter the carriers, and their levels, which may lie in the gap and trap them.", "Within 0.3 eV of their bottom, the conduction bands have minima at Γ (one valley).", "A null Seebeck coefficient at one doping is where the Fermi level would lie over 0.5 eV beyond the gap, which wasn't calculated.", "The highest power factor is sought among the dopings of 10¹⁷ to 10²¹ per cm³ that give the coefficient the carriers' own sign, and leave the Fermi level within 0.5 eV of the gap. At 600 and 900 K it is still rising at one of those limits. At 600 K its coefficient is under 100 μV/K in size, so the carriers' own conduction of heat would leave a poor thermoelectric."]}, "run_times": {"this_property": ["VASP, r²SCAN single point, 2 runs (6 atoms): 31 s (75 k-points, light settings) and 53 s (150 k-points) on 4 vCPUs.", "VASP, r²SCAN single point with band energies (6 atoms, 72 k-points, bands at 101 k-points): 2.8 min on 4 vCPUs (AMD EPYC).", "VASP, r²SCAN+SOC single point with band energies, 3 runs (6 atoms, 72 k-points): from 5.0 min (bands at 22 k-points) to 23 min (bands at 168 k-points) on 4 vCPUs (AMD EPYC), summing to 37 min.", "BoltzTraP2, band interpolation and Boltzmann transport (6 atoms, 20 bands, 212 irreducible k-points): 14 s on 4 vCPUs (AMD EPYC).", "BoltzTraP2, band interpolation and search for valleys (6 atoms, 20 bands, 212 irreducible k-points): 5 s on 4 vCPUs (AMD EPYC).", "Together these used 2.8 vCPU-hours."]}}